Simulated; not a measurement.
{"formula": "Rb2La2NpS6", "space_group": "C2/m", "property": "magnetic ground state among collinear orders", "method": {"name": "r²SCAN+rVV10", "program": "dft", "known_error": "On compounds of Ce, Yb and the actinides in our tests, it told rightly whether a magnet has a net moment or is an antiferromagnet in 29 of 41, and gave moments to 30 of 43 that have no magnetic order."}, "notes": ["The moments are spins alone, and a site's is that within a sphere whose radius is about 0.4 of its atom's shortest bond.", "The values with spin–orbit coupling rest on a further run, with no atom moved and the spins started along c. All the others leave it out. A small change in an actinide's spin doesn't show that the coupling matters little.", "A partly filled 5f shell has several states in r²SCAN, and a calculation can end in one that is up to 0.1 eV per atom above the lowest, with another gap and another ranking of the magnetic orders.", "The moments on neptunium are the spins alone, without the orbital moment, which opposes the spin and is usually as large or larger. The real moments on neptunium, and their order, may be quite different, or they may vanish.", "r²SCAN puts the filled 5f levels of neptunium too high and the empty ones too low, so the real gap may be much wider than r²SCAN's.", "With spin–orbit coupling a gap in r²SCAN+rVV10 is usually too narrow, so it needn't be nearer the real one than the gap without."], "caution": "Some of these results are doubtful; see the notes after them.", "structure": {"cell": {"a": 7.305, "b": 12.526, "c": 8.063, "beta": 107.72}, "sites": [["Rb", "4g", 0, 0.1705, 0], ["La", "4h", 0, 0.3345, 0.5], ["Np", "2c", 0, 0, 0.5], ["S", "4i", 0.2459, 0, 0.3081], ["S", "8j", 0.2212, 0.1591, 0.6913]], "relaxed_in": "r²SCAN+rVV10", "starting_structure": "a calculated one from the Alexandria database"}, "values": {"magnetic_order": "ferromagnetic", "kind_of_order_is_decided_in_this_method": false, "net_moment_μB_per_formula_unit": 3.0, "magnetisation_T": 0.099, "site_moments_μB": {"Np": 2.94}, "with_spin_orbit": {"sizes_of_spin_moments_μB": {"Np": 2.78}, "net_spin_moment_μB_per_formula_unit": 2.87}, "without_it_on_the_same_k_points": {"sizes_of_spin_moments_μB": {"Np": 2.94}, "net_spin_moment_μB_per_formula_unit": 3.0}, "list_of_orders": [{"order": "spins opposed in all of the Np–Np pairs at 7.25 Å and all at 8.06 Å", "energy_meV_per_magnetic_atom": -0.5}, {"order": "spins opposed in half of the Np–Np pairs at 7.25 Å and none at 8.06 Å", "energy_meV_per_magnetic_atom": -0.3}, {"order": "spins opposed in half of the Np–Np pairs at 7.25 Å and all at 8.06 Å", "energy_meV_per_magnetic_atom": -0.2}, {"order": "spins opposed in all of the Np–Np pairs at 7.25 Å and none at 8.06 Å", "energy_meV_per_magnetic_atom": -0.1}, {"order": "parallel spins", "energy_meV_per_magnetic_atom": 0}]}, "ground_state": {"method": "r²SCAN+rVV10", "program": "dft", "energy_above_hull_meV_per_atom": 44}, "notes_on_the_results": {"notes": ["By their coarse meshes of k-points, the list's energies can be several meV off.", "The magnetic order is undecided, since the lowest states are too close to rank with confidence. One of them has opposed spins and no net moment, and the values are for another. The spins lie 7.3 Å or more apart and hardly couple, so they would be paramagnetic at all but the lowest temperatures.", "No state is clearly lower than this one, of those found from seven collinear starts. The list's distances and energies, per Np, are from rougher runs with fewer k-points, on the structure relaxed from parallel spins. With the full k-points, and relaxed only where that promised a gain, the best other state lies 0.3 meV per Np lower. That is so slight that parallel spins are shown by convention. The gap depends on the order: in r²SCAN+rVV10 and on the same k-points, another state, with opposed spins and no net moment, has a gap that is 0.08 eV wider. The list leaves out further states, from 0.0 up."]}}